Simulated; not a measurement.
{"formula": "PbIn2ThBr8", "space_group": "P2/m", "property": "electric field gradients and quadrupole couplings", "method": {"name": "r²SCAN+rVV10", "program": "dft", "known_error": "In our tests on 74 crystals, 83 quadrupole couplings of various elements lay typically 10% from the measured ones, and within 25% four times in five, though small ones can be far off."}, "notes": ["The gradients are for atoms at rest. Vzz is the tensor's principal value of largest size. A coupling is the size of eQVzz/h, for the isotope's tabulated quadrupole moment Q (Stone, IAEA, INDC(NDS)-0833, 2021). A site's number counts its element's sites in the structure's order.", "Spin–orbit coupling is left out, which can move the gradients at and beside Pb, In and Th. In our tests it moved some heavy elements' by next to nothing, and Bi's in Bi₂Se₃ by over half.", "We haven't compared a gradient at Pb and Th with measurement, so the known error doesn't cover it.", "The remaining notes are on the crystal's structure and ground state.", "Without spin–orbit coupling, the gap in r²SCAN+rVV10 of a halide of Tl or Pb is typically about 10% too narrow.", "With spin–orbit coupling a gap in r²SCAN+rVV10 is usually too narrow, so it needn't be nearer the real one than the gap without."], "caution": "Some of these results are doubtful; see the notes after them.", "structure": {"cell": {"a": 7.5, "b": 8.935, "c": 6.842, "beta": 94.79}, "sites": [["Pb", "1a", 0, 0, 0], ["In", "2l", 0.5, 0.2422, 0.5], ["Th", "1b", 0, 0.5, 0], ["Br", "2m", 0.2286, 0, 0.3761], ["Br", "2n", 0.1968, 0.5, 0.3638], ["Br", "4o", 0.2307, 0.265, 0.8807]], "relaxed_in": "r²SCAN+rVV10", "starting_structure": "a calculated one from the Alexandria database"}, "values": {"sites": {"Pb": {"Vzz_1e21_V_per_m2": -20.8, "asymmetry": 0.49}, "In": {"Vzz_1e21_V_per_m2": 7.2, "asymmetry": 0.13, "isotope": "115In", "quadrupole_coupling_size_MHz": 134, "highest_NQR_line_MHz": 22.4}, "Th": {"Vzz_1e21_V_per_m2": -18.0, "asymmetry": 0.85, "isotope": "229Th", "quadrupole_coupling_size_MHz": 1352, "highest_NQR_line_MHz": 367}, "Br1": {"Vzz_1e21_V_per_m2": 14.6, "asymmetry": 0.51, "Vzz_axis": "at 13° to its shortest bond (to Pb)", "isotope": "79Br", "quadrupole_coupling_size_MHz": 109, "highest_NQR_line_MHz": 56.7}, "Br2": {"Vzz_1e21_V_per_m2": 6.45, "asymmetry": 0.64, "Vzz_axis": "at 13° to its shortest bond (to Th)", "isotope": "79Br", "quadrupole_coupling_size_MHz": 48.2, "highest_NQR_line_MHz": 25.7}, "Br3": {"Vzz_1e21_V_per_m2": -13.1, "asymmetry": 0.28, "Vzz_axis": "at 87° to its shortest bond (to Th)", "isotope": "79Br", "quadrupole_coupling_size_MHz": 98.0, "highest_NQR_line_MHz": 49.7}}}, "ground_state": {"method": "r²SCAN+rVV10", "program": "dft", "energy_above_hull_meV_per_atom": 83, "magnetic_order": "none"}, "notes_on_the_results": {"notes": ["By Löwdin's projections, Br1's p orbital along the axis of Vzz holds 1.69 electrons, and the two across it 1.85 each on average; Br2's p orbital along the axis of Vzz holds 1.69 electrons, and the two across it 1.81 each on average; Br3's p orbital along the axis of Vzz holds 1.87 electrons, and the two across it 1.73 each on average. These counts move charge from anions to cations, so they compare only between sites with like neighbours, and to about 0.03 electron. In our tests an imbalance of under 0.2 electron followed the gradient poorly.", "Where the asymmetry is near 1, Vzz's sign and axis say little.", "The remaining notes are on the crystal's structure and ground state.", "The crystal's relaxation moved far from the starting structure."]}, "run_times": {"this_property": ["r²SCAN+rVV10 single point with electric field gradients (12 atoms, 90 k-points): 17 s on 16 vCPUs (Intel Xeon).", "r²SCAN+rVV10 single point (12 atoms, 90 k-points): 18 s on 16 vCPUs (Intel Xeon).", "Together these used 9.3 vCPU-minutes."]}}